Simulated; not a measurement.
{"formula": "CuAu6", "space_group": "P4/mmm", "property": "relaxed structure and formation energy", "method": {"name": "r²SCAN", "program": "dft", "known_error": "On alloys and other crystals with few anions or none in our tests, it missed measured formation enthalpies by 0.05 eV per atom and volumes by 1.5% on average. Its competing phases and elements may have used any of our builds. Put on one zero, their energies agreed within 0.13 meV per atom in nine of ten, but about one magnetic run in fifty ended in another state."}, "notes": ["A learned potential took the relaxation's first steps, and DFT finished it. No distortion of lower symmetry was looked for, except any that an order of spins or orbitals brings, so the crystal may be unstable against one.", "The values with spin–orbit coupling rest on a further run, with no atom moved. All the others leave it out.", "The hull is built from a list of measured and predicted phases of these elements, in the same method. Most of those were relaxed by a learned potential and then loosely by DFT, which in a few left the potential's cell as it was.", "In our tests the cohesive energies of 22 transition metals missed by 0.4 eV per atom on average, and a compound carries its elements' errors in proportion.", "The states at the Fermi level are averaged over about 0.1 eV.", "A label such as Au1 counts that element's sites, in the structure's order.", "The formation energy is relative to fcc Cu and fcc Au."], "caution": "Some of these results are doubtful; see the notes after them.", "values": {"formation_energy_eV_per_atom": 0.044, "energy_above_hull_meV_per_atom": 64, "cohesive_energy_eV_per_atom": 3.45, "band_gap_eV": 0.0, "states_at_fermi_level_per_eV_per_atom": 0.23, "unenhanced_sommerfeld_coefficient_mJ_per_K2_per_mol_of_atoms": 0.54, "density_g_per_cm3": 16.35, "volume_Å3_per_atom": 18.07, "magnetic_order": "none", "formation_energy_with_spin_orbit_eV_per_atom": 0.039, "band_gap_with_spin_orbit_eV": 0.0, "states_at_fermi_level_with_spin_orbit_per_eV_per_atom": 0.26, "dimensions_of_bonding": 3, "is_polar": false, "nearest_neighbours_Å": {"Au–Au": 2.8, "Cu–Au": 2.81}, "neighbours": {"Cu": "12 Au (4 at 2.81 and 8 at 2.84 Å) [cuboctahedron]", "Au1": "8 Au at 2.80 Å [distorted cube]", "Au2": "4 Cu at 2.81 Å and 8 Au at 2.84 Å [cuboctahedron]", "Au3": "8 Au (2 at 2.80, 4 at 2.81 and 2 at 2.84 Å) and 2 Cu at 2.84 Å"}, "shortest_distances_of_other_pairs_Å": {"Cu–Cu": 3.97}, "lowest_mixture_of_other_formulas": [{"formula": "Au", "share_of_atoms": 0.571}, {"formula": "CuAu2", "space_group": "I4/mmm", "share_of_atoms": 0.429, "formation_energy_eV_per_atom": -0.046, "structure_is_from": "Alexandria"}], "energy_above_that_mixture_meV_per_atom": 64}, "structure": {"cell": {"a": 3.97, "c": 8.023}, "sites": [["Cu", "1a", 0, 0, 0], ["Au", "1b", 0, 0, 0.5], ["Au", "1c", 0.5, 0.5, 0], ["Au", "4i", 0, 0.5, 0.2537]], "relaxed_in": "r²SCAN", "before_relaxation": {"source": "a calculated one from the Alexandria database", "space_group": "P4/mmm", "cell": {"a": 4.038, "c": 8.065}, "sites": [["Cu", "1a", 0, 0, 0], ["Au", "1b", 0, 0, 0.5], ["Au", "1c", 0.5, 0.5, 0], ["Au", "4i", 0, 0.5, 0.2534]]}}, "notes_on_the_results": {"notes": ["Another structure of this formula, one from Alexandria in space group R-3m, lies 20 meV per atom below the crystal. That structure has a formation energy of 0.024 eV per atom and 16.9 Å³ per atom, and is listed with 7 atoms in its primitive cell. On its own mesh of k-points, that structure's gap is zero in r²SCAN.", "No lower state came from starting with parallel spins."]}, "run_times": {"relaxation_and_ground_state": ["The learned potential PET-MAD, first guess at the structure, which DFT may not use (7 atoms): 15 s on 4 vCPUs (Intel Xeon).", "r²SCAN single point, 5 runs (7 atoms): from 10 s (294 k-points, light settings) to 17 s (294 k-points, spin-polarised, light settings) on 4 vCPUs (Intel Xeon), summing to 70 s.", "r²SCAN relaxation (7 atoms, 294 k-points, 6 steps): 35 s on 4 vCPUs (Intel Xeon).", "r²SCAN relaxation (7 atoms, 648 k-points, 4 steps): 8 s on 16 vCPUs (AMD EPYC).", "r²SCAN single point with band energies (7 atoms, 384 k-points, bands at 164 k-points): 23 s on 4 vCPUs (Intel Xeon).", "r²SCAN single point with density of states (7 atoms, 144 k-points, 1,152-point k-mesh for the density of states): 24 s on 4 vCPUs (Intel Xeon).", "r²SCAN+SOC single point with density of states (7 atoms, 144 k-points, 1,152-point k-mesh for the density of states): 11 s on 16 vCPUs (AMD EPYC).", "Together these used 16 vCPU-minutes."]}}